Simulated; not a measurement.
{"formula": "LiPb2PdO6", "space_group": "P2_1/c", "property": "orbital make-up of the electronic states", "method": {"name": "r²SCAN, with Löwdin's projections of the states", "program": "our DFT code", "known_error": "In our tests on 61 crystals, our DFT code and VASP agreed within 0.05 eV on a centre and 1 point on a share nine times in ten, but another choice of orbitals often changes a share by 10 to 60% of itself, and typically moves a centre by 0.1 eV, or by 0.3 for an early metal's d and 0.7 for a metal's p."}, "notes": ["Our DFT code projects the states on free atoms' orbitals, made orthogonal by Löwdin's method, and our own script averages over energy, so counts and shares are approximate.", "A shell's centre is the mean energy of the middle 80% of its filled states, over all its element's atoms, and its marks are the means around their 10% and 90% points. Its count includes its share of the bonds, so a formally empty shell has one too.", "What a shell has below the lowest energy that is counted, as in the 2s bands of N, O and F, is left out, so its count can be short.", "Energies are from the Fermi level, and states are counted down to −12 eV, or −17 for Pb 6s. A shell may have gaps between its marks, so its centre is a mean and needn't be a level. Weight in a distant band can pull a mark far out, and the centre too.", "Densities of states are of both spins, and are converged to about 5%, except beside narrow peaks and in dips. Those at the Fermi level are averaged over about 0.1 eV, so beside a steep edge they take in its tail.", "The rest of the states lies in shells that aren't named, such as most elements' outer s, or in no orbital, as between the atoms. Most metals' empty p shells aren't projected on, so their neighbours' counts and shares take in part of that weight.", "These states are calculated without spin–orbit coupling, which would split Pb 6p."], "structure": {"cell": {"a": 5.353, "b": 5.536, "c": 9.498, "beta": 122.56}, "sites": [["Li", "2a", 0, 0, 0], ["Pb", "4e", 0.2124, 0.0575, 0.7414], ["Pd", "2d", 0.5, 0, 0.5], ["O", "4e", 0.1478, 0.1988, 0.4396], ["O", "4e", 0.2294, 0.7149, 0.4209], ["O", "4e", 0.4021, 0.0664, 0.2688]], "relaxed_in": "r²SCAN", "starting_structure": "a calculated one from the Alexandria database"}, "values": {"filled_shells": {"Pb 6s": {"electrons_per_atom": 1.3, "centre_eV": -7.72, "lower_mark_eV": -9.4, "upper_mark_eV": -2.0}, "Pb 6p": {"electrons_per_atom": 0.9, "centre_eV": -4.84, "lower_mark_eV": -7.0, "upper_mark_eV": -2.6}, "Pd 4d": {"electrons_per_atom": 7.8, "centre_eV": -5.16, "lower_mark_eV": -7.3, "upper_mark_eV": -2.1}, "O 2p": {"electrons_per_atom": 4.9, "centre_eV": -4.03, "lower_mark_eV": -7.1, "upper_mark_eV": -2.2}}, "states_at_the_fermi_level_per_eV_per_atom": 0.29, "mean_states_per_eV_per_atom_in_ranges_from_the_fermi_level": {"−1.5 to 0 eV": 0.067, "−0.3 to 0 eV": 0.18, "0 to 0.3 eV": 0.3, "0 to 1.5 eV": 0.42}, "shares_at_the_fermi_level_percent": {"O 2p": 55, "Pb 6s": 26, "Pd 4d": 10, "Pb 6p": 3, "the rest": 6}, "states_at_the_fermi_level_per_eV_per_atom_of_its_element": {"Pb 6s": 0.37, "Pb 6p": 0.04, "Pd 4d": 0.28, "O 2p": 0.26}}, "ground_state": {"method": "r²SCAN", "program": "our DFT code", "energy_above_hull_meV_per_atom": 37, "magnetic_order": "none"}, "notes_on_the_results": {"notes": ["Within 1.5 eV of the Fermi level the density of states, per eV and atom and averaged over about 0.1 eV, is highest (0.86) at +1.45 eV. Unaveraged, it is under 0.002, as in a gap or a very light band, from about −1.58 to −1.23 eV."]}, "run_times": {"this_property": ["Our DFT code, r²SCAN single point with density of states (20 atoms, 245 k-points, 1,152-point k-mesh for the density of states): 31 s on 16 vCPUs (AMD EPYC)."]}}